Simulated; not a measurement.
{"formula": "ZnGaAlTe2Se2", "space_group": "C2", "property": "Bader charges", "method": {"name": "r²SCAN+rVV10, with Bader's analysis of the density", "program": "our DFT code", "known_error": "In our tests on over 100 crystals, our DFT code's and VASP's mean charges of an element differed by 0.01 e in the median, and by about 0.3 e at most, in perchlorates, where our DFT code's match a calculation with all the electrons."}, "notes": ["A Bader charge is not an oxidation state: in a salt it's usually smaller, and in an alloy it also counts how the atoms share the space.", "Our own script averages the atoms' charges, and gives any maximum of the density on a bond between two like atoms of a non-metal or metalloid to those atoms.", "The values leave out spin–orbit coupling.", "The remaining notes are on the crystal's structure and ground state.", "The gap in r²SCAN+rVV10 is typically 20 to 30% too narrow, by our tests.", "With spin–orbit coupling a gap in r²SCAN+rVV10 is usually too narrow, so it needn't be nearer the real one than the gap without."], "structure": {"cell": {"a": 8.072, "b": 11.269, "c": 5.787, "beta": 133.89}, "sites": [["Zn", "2a", 0, 0, 0], ["Ga", "2b", 0, 0.7364, 0.5], ["Al", "2a", 0, 0.5026, 0], ["Te", "4c", 0.2268, 0.3609, 0.4956], ["Se", "4c", 0.2466, 0.6253, 0.0019]], "relaxed_in": "r²SCAN+rVV10", "starting_structure": "a calculated one from the Open Quantum Materials Database"}, "values": {"mean_charges_e": {"Zn": 0.7, "Ga": 0.88, "Al": 2.11, "Te": -0.8, "Se": -1.04}, "mean_basin_volumes_Å3": {"Zn": 15.9, "Ga": 16.1, "Al": 7.4, "Te": 40.6, "Se": 34.5}}, "ground_state": {"method": "r²SCAN+rVV10", "program": "our DFT code", "energy_above_hull_meV_per_atom": 49, "magnetic_order": "none"}, "run_times": {"this_property": ["Our DFT code, r²SCAN+rVV10 single point with Bader charges (7 atoms, 200 k-points): 28 s on 4 vCPUs (AMD EPYC)."]}}